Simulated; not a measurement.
{"reaction": "Rh(C5Me5)(CO)2 → Rh(CO)2 + C5Me5", "what": "Loss of C5Me5 from dicarbonyl(pentamethylcyclopentadienyl)rhodium as a radical, in the gas", "ligands": {"C5Me5": "pentamethylcyclopentadienyl", "CO": "carbonyl"}, "about": "Each species is calculated as one uncharged molecule in vacuum, in its lowest form found, whatever its form in a real solid, liquid or vapour. Molecules are chosen to fill series, and some have never been made.", "series": ["Loss of X from Rh(CO)2X as a radical, in the gas"], "method": {"program": "The DFT code, in Gaussian basis sets, with all electrons and scalar relativity (X2C).", "structures": "Shapes, conformers and spins were searched with the learned potential OrbMol-v2. The lowest few of each spin were then relaxed in PBE0-D3(BJ), which also gave the harmonic vibrations. That used x2c-TZVPPall on C and H, and the energies' basis on other atoms.", "energies": "Single points on those structures, each with a search for lower electronic states, in x2c-TZVPPall (quadruple zeta from K on) with added diffuse functions, and with no counterpoise correction. Open shells are unrestricted, and so is a singlet where that lowers it. Each species has the spin that is lowest in ωB97M-V, which is the main method. ωB97M(2) is a double hybrid. Its second-order term can fail badly for a partly filled d shell, above all in the first row.", "CCSD(T)": "On restricted Hartree–Fock orbitals, in x2c-TZVPPall, plus MP2's change on going to x2c-QZVPPall with added diffuse functions. Hf to Hg instead have cc-pwCVTZ-PP and cc-pwCVQZ-PP, with core potentials. The valence is correlated, with any shells just under it, and the rest is frozen. It isn't extrapolated to a complete basis.", "thermal_terms": "An ideal gas at 1 bar, of rigid rotors with PBE0-D3(BJ)'s unscaled harmonic vibrations. The entropy of modes under about 100 cm⁻¹ is damped by Grimme's formula. Only one conformer counts, so entropies and free energies of floppy molecules are rough. All the methods share these terms, and the spin–orbit shift.", "charges_and_bond_orders": "Intrinsic charges and spin populations come from the DFT code's own form of intrinsic atomic orbitals, and bond orders are Wiberg–Mayer indices in similar orbitals.", "spin_orbit_coupling": "Its shift is that of self-consistent two-component PBE0, in a triple-zeta basis with spin–orbit core potentials on heavy atoms. A light degenerate radical has its first-order lowering instead, and a free F, Cl or Br atom has its hydride's shift plus that lowering (an atom's from the DFT code's built-in PBE atom)."}, "check_against_measurements": "This reaction counts as unchecked, as the check had too few cases like it. On 30 measured transition metals' bond enthalpies (nearly all to F, Cl or methyl, and none of them to Zr or Hf), ωB97M-V is off by a mean of 18 kJ/mol (4.8%), and passes the marks that were set beforehand.", "check_of_the_search": "Of 139 random reactions that were searched again, with 2.5 times the effort and other random starts, 0 of 263 species and 2 of 32 saddles came out over 4 kJ/mol lower. The largest fall in a barrier was 41 kJ/mol (13%). The reaction enthalpies moved by a mean of 0.1 kJ/mol (0.04%). That leaves out 1 whose repeat hadn't ended.", "doubts": ["Some of these results are doubtful; see the notes after them."], "products_less_reactants": {"enthalpy_at_298_K_kJ_per_mol": {"ωB97M-V": 356.7, "PBE0-D3(BJ)": 348.8, "r²SCAN-D4": 350.3, "ωB97M(2)": 408.8, "CCSD(T)": 392.7}, "agreement": "The 5 values agree on its sign. They span 60 kJ/mol, or 17% of ωB97M-V's.", "its_parts_kJ_per_mol": {"ωB97M-V electronic energy": 371.9, "spin–orbit shift": -0.2, "PBE0-D3(BJ) zero-point energy": -18.5, "heating to 298 K": 3.4}, "PBE0-D3(BJ)_entropy_at_298_K_J_per_mol_K": 206, "ωB97M-V_Gibbs_energy_at_1_bar_kJ_per_mol": {"298 K": 295, "500 K": 253, "700 K": 211}, "D3(BJ)_dispersion's_part_of_PBE0's_value_kJ_per_mol": 24.2}, "the_broken_bond_in_PBE0-D3(BJ)": {"ligand": "C5Me5", "binds": "by 5 of its 5 possible donor atoms", "distances_Å": {"Rh–C": [2.224, 2.227, 2.277, 2.281, 2.281]}, "sum_of_those_bonds'_orders": 0.93, "ligand's_intrinsic_charge_e": -0.29, "ligand's_Bader_charge_e": -0.11, "electronic_energy_to_part_the_unrelaxed_fragments_kJ_per_mol": 406, "their_relaxation_afterwards_kJ_per_mol": {"the rest": -23, "the ligand": -19}}, "ceilings_on_the_rate": {"method": "A rough ceiling, as no path was searched: the equilibrium constant, times the rate at which the two products would rejoin if every collision of hard spheres 5 Å across did so, and at most kT/h. A barrier to rejoining, a change of spin or the need to line up makes the real rate lower, perhaps by powers of ten. It's the forward rate alone, in the high-pressure limit, so a small molecule at a reactor's pressure can be far slower, and a surface far faster. The rates aren't checked against measurements, and an error of 10 kJ/mol changes one 8-fold at 300 °C. The methods share their entropies, whose error can be tenfold too, and isn't in the spread.", "200 °C": {"log10_of_the_rate_per_s": {"ωB97M-V": -18.9, "PBE0-D3(BJ)": -18.0, "r²SCAN-D4": -18.2, "ωB97M(2)": -24.6, "CCSD(T)": -22.9}, "spread_across_methods_in_powers_of_ten": 6.6, "in_ωB97M-V": {"set_by": "the products' parting", "ΔH_kJ_per_mol": 356, "log10_of_the_prefactor_of_exp(−ΔH/RT)_per_s": 20.4}}, "300 °C": {"log10_of_the_rate_per_s": {"ωB97M-V": -12.1, "PBE0-D3(BJ)": -11.3, "r²SCAN-D4": -11.5, "ωB97M(2)": -16.8, "CCSD(T)": -15.3}, "spread_across_methods_in_powers_of_ten": 5.5, "in_ωB97M-V": {"set_by": "the products' parting", "ΔH_kJ_per_mol": 355, "log10_of_the_prefactor_of_exp(−ΔH/RT)_per_s": 20.3}}, "400 °C": {"log10_of_the_rate_per_s": {"ωB97M-V": -7.3, "PBE0-D3(BJ)": -6.6, "r²SCAN-D4": -6.8, "ωB97M(2)": -11.3, "CCSD(T)": -10.1}, "spread_across_methods_in_powers_of_ten": 4.7, "in_ωB97M-V": {"set_by": "the products' parting", "ΔH_kJ_per_mol": 354, "log10_of_the_prefactor_of_exp(−ΔH/RT)_per_s": 20.2}}}, "species": [{"species": "Rh(C5Me5)(CO)2", "name": "dicarbonyl(pentamethylcyclopentadienyl)rhodium", "formula": "C12H15O2Rh", "spin": "singlet", "spins_tried": ["singlet", "triplet"], "starts_relaxed": {"by the learned potential": 30, "by DFT, until clearly higher": 2}, "in_PBE0-D3(BJ)": {"bonds_to_the_centre": [{"ligand": "C5Me5", "count": 1, "binds": "by 5 of its 5 possible donor atoms", "distances_Å": {"Rh–C": [2.224, 2.227, 2.277, 2.281, 2.281]}, "sum_of_those_bonds'_orders": 0.93, "ligand's_intrinsic_charge_e": -0.29}, {"ligand": "CO", "count": 2, "distances_Å": {"Rh–C": 1.849}, "bond_order": 1.01, "relaxed_force_constant_N_per_m": 334, "ligand's_intrinsic_charge_e": -0.12}], "angles_degrees": {"C–Rh–C": [90], "C–Rh–C5Me5": [135]}, "centre's_charge_e": {"intrinsic": 0.54, "Bader": 0.46}, "dipole_moment_D": 4.07, "highest_filled_level_eV": -5.36, "orbital_gap_eV": 4.57, "zero_point_energy_kJ_per_mol": 629.0, "entropy_at_298_K_J_per_mol_K": 560, "strongest_harmonic_infrared_bands_[cm⁻¹,km/mol]": [[2065, 868], [2123, 1009], [3037, 115], [3046, 65], [3145, 58]], "atoms_Å": "Rh 0.000 0.000 0.000; C 1.157 -2.612 -1.825; C 0.583 -2.139 -0.535; C 1.298 -1.771 0.619; C 2.777 -1.777 0.790; C 0.335 -1.453 1.651; C 0.675 -1.113 3.062; C -0.974 -1.708 1.149; C -2.245 -1.661 1.923; C -0.828 -2.055 -0.224; C -1.931 -2.461 -1.141; H 0.529 -2.331 -2.670; H 2.149 -2.195 -1.996; H 1.248 -3.703 -1.833; H 3.119 -2.739 1.184; H 3.289 -1.607 -0.157; H 3.104 -1.004 1.485; H 0.818 -2.024 3.651; H 1.595 -0.534 3.125; H -0.117 -0.534 3.535; H -3.089 -1.394 1.288; H -2.466 -2.634 2.374; H -2.195 -0.928 2.728; H -2.863 -1.955 -0.893; H -2.108 -3.538 -1.074; H -1.694 -2.232 -2.180; C -0.694 0.913 -1.450; O -1.130 1.473 -2.347; C 0.604 1.600 0.701; O 0.977 2.588 1.142"}}, {"species": "Rh(CO)2", "name": "dicarbonylrhodium", "formula": "C2O2Rh", "spin": "doublet", "⟨S²⟩_in_ωB97M-V": 0.756, "starts_relaxed": {"by the learned potential": 16, "by DFT, until clearly higher": 6}, "in_PBE0-D3(BJ)": {"bonds_to_the_centre": [{"ligand": "CO", "count": 2, "distances_Å": {"Rh–C": 1.852}, "bond_order": 1.1, "relaxed_force_constant_N_per_m": 277, "ligand's_intrinsic_charge_e": -0.1}], "angles_degrees": {"C–Rh–C": [100]}, "centre's_charge_e": {"intrinsic": 0.19, "Bader": 0.28}, "centre's_intrinsic_spin_population": 0.61, "dipole_moment_D": 2.75, "highest_filled_level_eV": -6.34, "orbital_gap_eV": 3.27, "zero_point_energy_kJ_per_mol": 40.0, "entropy_at_298_K_J_per_mol_K": 326, "strongest_harmonic_infrared_bands_[cm⁻¹,km/mol]": [[301, 4], [458, 61], [483, 5], [2065, 1310], [2124, 434]], "atoms_Å": "Rh 0.000 0.000 0.000; C 1.160 1.246 -0.731; O 1.948 2.029 -0.992; C 0.567 0.034 1.763; O 1.051 0.195 2.785"}}, {"species": "C5Me5", "name": "pentamethylcyclopentadienyl radical", "formula": "C10H15", "smiles": "C[C]1C(C)=C(C)C(C)=C1C", "spin": "doublet", "⟨S²⟩_in_ωB97M-V": 0.767}], "notes_on_the_results": {"doubts": ["ωB97M-V's reaction energy is 36 kJ/mol below CCSD(T)'s 408 (both electronic), so the main value is unsure.", "The reaction energy by ωB97M(2) lies 52 kJ/mol outside the range of ωB97M-V, PBE0-D3(BJ) and r²SCAN-D4. Either side may be wrong, as where one determinant describes a species badly."]}, "run_times": ["search over shapes, conformers and spins, with the learned potential OrbMol-v2, 3 runs (5 to 30 atoms): 16 to 235 s each on 4 vCPUs (AMD EPYC).", "PBE0-D3(BJ) relaxations and vibrations, in the DFT code (30 atoms): 454 s on 16 vCPUs (AMD EPYC).", "single points in four functionals, with PBE0's charges and bond orders, in the DFT code (30 atoms): 217 s on 16 vCPUs (AMD EPYC).", "PBE0-D3(BJ) relaxations and vibrations, in the DFT code (5 atoms): 636 s on 4 vCPUs (AMD EPYC).", "single points in four functionals, with PBE0's charges and bond orders, in the DFT code (5 atoms): 73 s on 4 vCPUs (AMD EPYC).", "PBE0-D3(BJ) relaxations and vibrations, in the DFT code (25 atoms): 180 s on 8 vCPUs (AMD EPYC).", "single points in four functionals, with PBE0's charges and bond orders, in the DFT code (25 atoms): 133 s on 8 vCPUs (AMD EPYC).", "PBE0 single points without and with spin–orbit coupling, in the DFT code (30 atoms): 25 s on 16 vCPUs (AMD EPYC).", "CCSD(T) in a triple-zeta basis, and MP2 in a quadruple-zeta one, in the DFT code, 2 runs (25 to 30 atoms): 71 to 118 s each on one H200.", "PBE0 single points without and with spin–orbit coupling, in the DFT code (5 atoms): 27 s on 4 vCPUs (AMD EPYC).", "CCSD(T) in a triple-zeta basis, and MP2 in a quadruple-zeta one, in the DFT code (5 atoms): 133 s on 8 vCPUs (AMD EPYC).", "PBE0 single points without and with spin–orbit coupling, in the DFT code (25 atoms): 63 s on 8 vCPUs (AMD EPYC).", "PBE0-D3(BJ) single points of the two unrelaxed fragments, in the DFT code (25 atoms): 21 s on 8 vCPUs (Intel Xeon)."]}